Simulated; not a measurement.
{"formula": "Pd8AgTe2", "space_group": "C2/m", "property": "orbital make-up of the electronic states", "method": {"name": "r²SCAN, with Löwdin's projections of the states", "program": "our DFT code", "known_error": "In our tests on 61 crystals, our DFT code and VASP agreed within 0.05 eV on a centre and 1 point on a share nine times in ten, but another choice of orbitals often changes a share by 10 to 60% of itself, and typically moves a centre by 0.1 eV, or by 0.3 for an early metal's d and 0.7 for a metal's p."}, "notes": ["Our DFT code projects the states on free atoms' orbitals, made orthogonal by Löwdin's method, and our own script averages over energy, so counts and shares are approximate.", "A shell's centre is the mean energy of the middle 80% of its filled states, over all its element's atoms, and its marks are the means around their 10% and 90% points. Its count includes its share of the bonds, so a formally empty shell has one too.", "Energies are from the Fermi level, and states are counted down to −12 eV, or −17 for Te 5s and Te 5p. A shell may have gaps between its marks, so its centre is a mean and needn't be a level. Weight in a distant band can pull a mark far out, and the centre too.", "Densities of states are of both spins, and are converged to about 5%, except beside narrow peaks and in dips. Those at the Fermi level are averaged over about 0.1 eV, so beside a steep edge they take in its tail.", "The rest of the states lies in shells that aren't named, such as most elements' outer s, or in no orbital, as between the atoms. Most metals' empty p shells aren't projected on, so their neighbours' counts and shares take in part of that weight.", "These states are calculated without spin–orbit coupling, which would split Te 5p."], "structure": {"cell": {"a": 15.133, "b": 4.125, "c": 6.322, "beta": 109.71}, "sites": [["Pd", "4i", 0.0856, 0, 0.4612], ["Pd", "4i", 0.177, 0, 0.9363], ["Pd", "4i", 0.3581, 0, 0.7928], ["Pd", "4i", 0.4638, 0, 0.258], ["Ag", "2a", 0, 0, 0], ["Te", "4i", 0.3068, 0, 0.3373]], "relaxed_in": "r²SCAN", "starting_structure": "a calculated one from the Alexandria database"}, "values": {"filled_shells": {"Pd 4d": {"electrons_per_atom": 9.3, "centre_eV": -2.55, "lower_mark_eV": -4.7, "upper_mark_eV": -0.9}, "Ag 4d": {"electrons_per_atom": 9.8, "centre_eV": -4.12, "lower_mark_eV": -5.0, "upper_mark_eV": -1.8}, "Te 5s": {"electrons_per_atom": 1.7, "centre_eV": -12.43, "lower_mark_eV": -13.4, "upper_mark_eV": -4.6}, "Te 5p": {"electrons_per_atom": 3.9, "centre_eV": -4.95, "lower_mark_eV": -6.6, "upper_mark_eV": -1.0}}, "states_at_the_fermi_level_per_eV_per_atom": 0.46, "mean_states_per_eV_per_atom_in_ranges_from_the_fermi_level": {"−1.5 to 0 eV": 1.32, "−0.3 to 0 eV": 0.51, "0 to 0.3 eV": 0.42, "0 to 1.5 eV": 0.35}, "shares_at_the_fermi_level_percent": {"Pd 4d": 60, "Te 5p": 21, "Ag 4d": 2, "Te 5s": 2, "the rest": 15}, "states_at_the_fermi_level_per_eV_per_atom_of_its_element": {"Pd 4d": 0.38, "Ag 4d": 0.11, "Te 5s": 0.049, "Te 5p": 0.53}}, "ground_state": {"method": "r²SCAN", "program": "our DFT code", "energy_above_hull_meV_per_atom": 13, "magnetic_order": "none"}, "notes_on_the_results": {"notes": ["Within 1.5 eV of the Fermi level the density of states, per eV and atom and averaged over about 0.1 eV, is highest (2.12) at the lower end of that range. Within 1.5 eV of the Fermi level it is lowest (0.24) at +1.30 eV."]}, "run_times": {"this_property": ["Our DFT code, r²SCAN single point with density of states (11 atoms, 486 k-points, 3,179-point k-mesh for the density of states): 94 s on 16 vCPUs (AMD EPYC)."]}}